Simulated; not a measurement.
{"title": "Selective deposition: RuO₄ [ruthenium tetroxide] on a layer of the inhibitor SiPh(OMe)₃ [trimethoxy(phenyl)silane] on bare TiN(100)", "layer": {"each_molecule_binds_by": "SiPh(OMe)₃ → SiC₈H₁₁O₂* + CH₃O*", "molecules_in_the_full_cell": 2, "molecules_per_nm2": 1.1, "note": "The layer is taken as given here, whether or not it would form and last at a process's temperature."}, "notation": "A star marks what is bound to the surface, and an inhibitor's group is written as its formula in square brackets.", "series": [{"series": "Selective deposition: RuO₄ [ruthenium tetroxide] on a layer of SiPh(OMe)₃ [trimethoxy(phenyl)silane] on each surface", "what_changes": "the surface"}, {"series": "Selective deposition: each precursor on a layer of SiPh(OMe)₃ [trimethoxy(phenyl)silane] on bare TiN(100)", "what_changes": "the precursor"}, {"series": "Selective deposition: RuO₄ [ruthenium tetroxide] on a layer of each inhibitor on bare TiN(100)", "what_changes": "the inhibitor"}], "method": {"slab": "The slab was cut from the bulk crystal, with 4 atomic layers. The lowest 2 are held at the bulk's places. Its pattern was then repeated in a wider cell. Learned potentials proposed the layer's packing. For this record DFT relaxed all but the 80 held atoms of the slab's 214 (Ti₈₀Si₂C₁₈H₂₈N₈₀O₆), in a periodic cell of 13.36 by 13.36 Å at 90° (1.78 nm²) that is 25 Å high. Those atoms and that height are the full layer's.", "dft": "Plane-wave PAW DFT, with a cutoff of 540 eV (around which the plane waves fade out), a 2×2 mesh of k-points shifted from Γ by 0.5 and 0.5 of a step, Gaussian smearing of 0.2 eV and a dipole correction. Each gas is one molecule in a box, at the same cutoff. Structures were converged on r²SCAN+rVV10's own forces, to 0.05 eV/Å, or at worst 0.1, unless a doubt says otherwise, by our optimiser, in which a learned potential only chooses the next point. Each energy is then a single point with a search for lower electronic states, magnetic ones included. The values in optB88-vdW and rev-vdW-DF2 are such single points on r²SCAN+rVV10's structures, and not those methods' own minima or saddles.", "search": "The structures were proposed by the potential PET-MAD (PET-MAD-S 1.6, learned from r²SCAN without spin), with D3(BJ) added. For binding, the whole precursor was dropped on the layer from up to 28 starts, and the lowest were briefly annealed with the layer. A reaction's own start counts as bound too, unless the potential's way in to it has a hump that would hinder it. A lower start behind such a hump is noted, or listed as a reaction if it binds by over 1.8 eV. Each search's energies count from the lowest, in DFT, of a few forms of the layer alone, among them any lower one that it had itself made. These reactions were searched, unless a note says otherwise: the sort that is fastest on the clean face and up to two others, at the roomiest places that the layer leaves, and the likeliest of a few sorts of attack on the inhibitor. For each, the precursor was lowered into the layer from up to 28 starts, held with its bonds half made, and annealed. The lowest structures were climbed to saddles, or scanned along those bonds. Where the top was low, the precursor was also drawn back out by stages, to look for a higher point on its way in. DFT then converged the best path's top and its products, but didn't follow the path between them. A saddle has a negative curvature in DFT along the reacting bonds, and may have soft unstable motions besides. Where none was reached, the top is a structure that springs held, without the springs' energy, which can lie above or below the true saddle. Where the way in has a top too, the values are for the one whose free energy at 500 K is estimated to be higher, and each rate takes whichever is higher by its own method and temperature. A second learned potential also annealed some of the best structures, and its structure is used where DFT found that clearly lower. A lower pose or path, or another reaction altogether, may exist.", "states": "All of these are r²SCAN+rVV10's, unless a key names another method. An atom's number is its place in the cell, and a bonded neighbour is any atom within about 1.3 times the sum of the covalent radii, which at a saddle can be a mere contact. Energies count from the surface before the step, with any arriving gas far away. The dipole is the whole cell's, and is positive where its positive end is on top. The room above a site is the mean distance to the inhibitors' nearest heavy atom from points 1.5, 3 and 4.5 Å above it, each counted up to 6 Å. Positions are those of the precursor and the atoms that hold it, with the vacuum along +z.", "rates": "Rates are by transition-state theory, from each named method's energies on r²SCAN+rVV10's structures, with a value for each temperature. The spread is the range of the methods' logarithms. rev-vdW-DF2 and optB88-vdW are close kin, so their agreement shows little. Gases are ideal, with their translation, rigid rotation, symmetry number and spin. Vibrations from the clean face are r²SCAN+rVV10's harmonic ones for the same sort of state without the inhibitor, so they leave out any entropy that crowding takes. Estimated vibrations come from a rule of ours, which turns a gas's rigid motions into soft vibrations and is fitted to calculated ones, so their prefactors are only typical ones. On 919 calculated states, most of them outside that fit, it misses the free energy's thermal part by 12% on average (about 13-fold in a rate at 280 °C), and by far more with bulky ligands, so it's shifted to match a like calculated state where there is one. Every site is taken to cover 0.2 nm², to match the calculated one, to ignore its neighbours and to trap each molecule that strikes it while it's empty. Desorption follows from that by detailed balance. “At once” marks a constant over kT/h, about 10¹³ s⁻¹, where this theory fails and no spread is given. A reaction's rate is how fast an unreacted site is converted for good, if that were its only reaction. A product can fall back until its by-product leaves, or until a further step uses it up, which is assumed to take a second. Only the time that a site spends unreacted is counted, so a rate can exceed that step's. The rate includes the wait for a molecule, so it can't exceed the collisions, and methods that all reach that limit may still differ on the barrier. Tunnelling, other conformers and a weakly bound molecule's free gliding are left out, so the spread isn't the whole error. These are single steps on an ideal face, and not rates of growth."}, "known_errors": ["This method's transition states missed our check against measurements: r²SCAN+rVV10 put 18 of 19, mostly of small molecules on silicon and metals, lower against the gas than experiments do, and was off by 0.38 eV on average (76% of their mean size, or 3.7 decades in a rate at 250 °C), and rev-vdW-DF2 by 0.30 eV (59%). A second check judged r²SCAN+rVV10's mean errors by pass marks that we fixed beforehand. Its measurements are mostly of small molecules, and its desorptions mostly of weakly bound ones, near 200 K. The 55 free-energy barriers to desorption from metals were 22% off, mostly too high, which passes, but is no better than guessing one value for all (rev-vdW-DF2 was 30% off, mostly too low, and misses). Without Au and Ag r²SCAN+rVV10's error is 32%, which would miss. The 31 on bare oxides and graphite were 18% off, which passes (rev-vdW-DF2 was 29% off, and misses). The 20 prefactors of desorption were 1.5 decades off, mostly too high, which only just passes, but is no better than guessing one value for all. The 16 free-energy barriers to a first reaction on metals were 26% off, mostly too low, which misses (rev-vdW-DF2 was 26% off, mostly too low, and misses). The 14 free-energy barriers to a layer's decomposition on metals were 51% off, mostly too high, which misses, and is no better than guessing one value for all (rev-vdW-DF2 was 50% off, and misses). The worst was four times too high, in a perfect layer that left its fragments no free site, and 3 more layers gave no value. The 10 chances that a precursor reacts at a collision were 4.2 decades off, too high in 8, which misses, and is no better than guessing one value for all (rev-vdW-DF2 was 4.0 decades off, too high in 8, and misses). About half of those references are our estimates from the dose that saturates a face, whereas the calculation is for its best site. The 12 chances that H₂ or CH₄ reacts at a collision with a metal were 1.6 decades off, too high in 12, which passes (rev-vdW-DF2 was 1.0 decades off, too high in 10, and passes). The 43 full layers' densities were 27% off, which misses. On metals the outcome was right for 42 of 43 molecules that react on heating, and 18 of 27 that leave whole, which misses. Another 5 of its slowest cases hadn't ended. No rate was checked for a precursor of Mo, Ru or Hf, on a native oxide, or for any precursor on a layer.", "The layer is one packing in a small periodic cell, on an ideal slab, and a missing molecule repeats in every cell. A real layer has a range of gaps, and boundaries and dirt, and can spread aside to make room. A co-reactant can also change it, as by hydrolysing a silane's remaining ligands. So these numbers don't say whether a real film grows. No barrier in a layer has been checked against a measurement.", "Forty cases on layers were searched again, from another seed and with twice the effort. In r²SCAN+rVV10, 76 bound states moved by 0.06 eV on average (5% of the binding), and three were lower by 0.2 to 0.9 eV. 126 reactions' tops moved by 0.15 eV (13% of their mean distance from the gas's level): 12 were lower by 0.2 to 1.3 eV, and 14 higher by 0.2 to 1.0. So the fastest rate at 250 °C moved over a hundredfold on 17 of 75 faces. Both searches share their potentials and their rules for sites, and can miss the same path.", "Outside the rates, energies are electronic ones, extrapolated to no smearing, with no zero-point, thermal or entropy terms and no spin–orbit coupling. They hold for this slab and coverage, and the slab's size wasn't varied for this case.", "These are calculated steps on ideal slabs, and no forecast of whether or where a film grows, even where the methods agree. A rule that we built on such steps called 22 of 50 published cases of selective deposition rightly (44%), where always saying “no selectivity” gets 25."], "on_the_full_layer": {"the_layer_alone": {"room_above_the_roomiest_site_Å": 3.6, "work_function_eV": 2.24, "dipole_e_Å": 0.28}, "binding": {"notes_on_the_results": {"doubts": ["No sound bound state of the whole precursor was found, but a pose reacted as DFT relaxed it."]}}, "reactions": [{"sort": "scission of its Ru–O bond", "equation": "RuO₄ → RuO₃* + O*", "outcome": "Its products didn't keep their bonds as DFT relaxed them."}, {"sort": "the reaction of a pose as DFT relaxed it", "equation": "RuO₄ → its products* (Ru–O parted)", "outcome": "A pose that the learned potential had reached from the gas, with springs keeping the precursor whole, reacted as DFT relaxed it. No barrier before that pose was searched for.", "values": [{"quantity": "reaction energy with all the products on the surface, from the layer and the gas apart", "eV": {"r²SCAN+rVV10": -9.24, "optB88-vdW": -8.27, "rev-vdW-DF2": -7.77}, "agreement": "The slab's 3 methods with dispersion agree on the sign, and span 1.47 eV, or 16% of r²SCAN+rVV10's value."}], "states": [{"state": "the products on the surface", "energy_eV": -9.24, "height_of_its_Ru_above_the_undisturbed_layer's_highest_heavy_atom_Å": -2.2, "bonded_neighbours_Å": {"Ru215": "N158 1.99, O218 2.03, O219 2.05, O216 2.05, O217 2.07"}, "bader_charges_e": {"Ru215": 1.22}, "work_function_eV": 2.82, "dipole_e_Å": -0.3}], "positions_Å": {"the products on the surface": "Ti123 12.10 9.36 12.69; Ti128 13.39 6.63 12.67; Ti137 9.31 8.07 12.69; Ti140 10.64 5.30 12.64; N158 11.34 7.34 12.31; Ru215 11.51 7.36 14.29; O216 10.80 5.44 14.38; O217 9.55 8.02 14.42; O218 13.41 6.65 14.45; O219 12.16 9.29 14.45"}}], "not_searched": ["No further reaction was searched, since in the learned potential the precursor reacts freely with the face itself."], "rates": {"celsius": [150, 250, 350], "gas_pressure_Pa": 10, "log10_collisions_with_a_site_per_second": [4.3, 4.3, 4.2], "reactions": [{"equation": "RuO₄ → its products* (Ru–O parted)", "note": "No barrier was found on the path to its product, so its rate is an upper limit.", "vibrations": "estimated", "log10_chance_that_a_colliding_molecule_reacts_before_it_leaves": {"r²SCAN+rVV10": [0.0, 0.0, 0.0], "rev-vdW-DF2": [0.0, 0.0, 0.0], "optB88-vdW": [0.0, 0.0, 0.0], "spread": [0.0, 0.0, 0.0]}, "log10_rate_per_site_per_second": {"r²SCAN+rVV10": [4.3, 4.3, 4.2], "rev-vdW-DF2": [4.3, 4.3, 4.2], "optB88-vdW": [4.3, 4.3, 4.2], "spread": [0.0, 0.0, 0.0]}}]}}, "on_the_layer_with_one_molecule_missing": {"the_layer_alone": {"room_above_the_roomiest_site_Å": 6.0, "work_function_eV": 2.41, "dipole_e_Å": 0.13}, "binding": {"notes_on_the_results": {"doubts": ["No sound bound state of the whole precursor was found, but a pose reacted as DFT relaxed it."]}}, "reactions": [{"sort": "scission of its Ru–O bond", "equation": "RuO₄ → RuO₃* + O*", "outcome": "DFT converged a saddle. On the way in between the inhibitors, the potential found no hump that lay above both its own top of the reaction and a level 1.1 eV under the gas.", "doubts": ["Some of these results are doubtful; see the notes after them."], "values": [{"quantity": "energy of the saddle, from the layer and the gas apart", "eV": {"r²SCAN+rVV10": -7.43, "optB88-vdW": -6.55, "rev-vdW-DF2": -6.05}, "agreement": "The slab's 3 methods with dispersion agree on the sign, and span 1.38 eV, or 19% of r²SCAN+rVV10's value."}, {"quantity": "that top less the same reaction's on the clean face, each from its own reactants apart, in its own cell and at its own best site, which needn't be the same one", "eV": {"r²SCAN+rVV10": -0.45, "optB88-vdW": -0.48, "rev-vdW-DF2": -0.43}, "agreement": "The slab's 3 methods with dispersion agree on the sign, and span 0.05 eV, or 11% of r²SCAN+rVV10's value."}, {"quantity": "reaction energy with all the products on the surface, from the layer and the gas apart", "eV": {"r²SCAN+rVV10": -9.31, "optB88-vdW": -8.3, "rev-vdW-DF2": -7.83}, "agreement": "The slab's 3 methods with dispersion agree on the sign, and span 1.48 eV, or 16% of r²SCAN+rVV10's value."}], "states": [{"state": "the reaction's top", "energy_eV": -7.43, "lengths_Å": {"Ru188–O190": 2.99, "O190–Ti128": 1.88}, "height_of_its_Ru_above_the_undisturbed_layer's_highest_heavy_atom_Å": -1.3, "bonded_neighbours_Å": {"Ti128": "O190 1.88, N147 2.14, N158 2.16, N159 2.17, N146 2.21, N108 2.25", "Ru188": "O191 1.94, O189 2.00, O192 2.15, N158 2.01", "O190": "Ti128 1.88, Ti134 2.01"}, "bader_charges_e": {"Ti128": 1.93, "Ru188": 1.04, "O190": -1.1}, "work_function_eV": 3.16, "dipole_e_Å": -0.62}, {"state": "the products on the surface", "energy_eV": -9.31, "lengths_Å": {"Ru188–O190": 2.04, "O190–Ti128": 1.76}, "height_of_its_Ru_above_the_undisturbed_layer's_highest_heavy_atom_Å": -1.3, "bonded_neighbours_Å": {"Ti128": "O190 1.76, N147 2.10, N146 2.15, N159 2.18, N158 2.21, N108 2.45", "Ru188": "N158 1.99, O190 2.04, O192 2.05, O191 2.05, O189 2.07", "O190": "Ti128 1.76, Ru188 2.04"}, "bader_charges_e": {"Ti128": 2.0, "Ru188": 1.24, "O190": -1.01}, "work_function_eV": 3.22, "dipole_e_Å": -0.69}], "positions_Å": {"the reaction's top": "N108 0.00 6.68 10.28; Ti123 -1.23 9.33 12.73; Ti128 0.09 6.60 12.53; Ti134 1.27 4.17 12.55; Ti137 -4.06 8.05 12.62; Ti140 -2.70 5.27 12.64; N146 -0.79 4.60 12.18; N147 2.14 6.08 12.20; N158 -1.94 7.34 12.33; N159 0.74 8.66 12.35; Ru188 -1.95 6.97 14.30; O189 -3.71 7.91 14.36; O190 0.61 5.47 13.94; O191 -2.60 5.14 14.45; O192 -1.27 9.00 14.42"}, "notes_on_the_results": {"doubts": ["Its saddle wasn't followed down to the reactants and the products.", "Bonds that the equation doesn't show have changed in the reaction's top (Ru188–O192 parted), and its energy includes that.", "Bonds that the equation doesn't show have changed in the products on the surface (Ru188–O189, Ru188–O191 and Ru188–O192 parted), and its energy includes that."]}}, {"sort": "the reaction of a pose as DFT relaxed it", "equation": "RuO₄ → its products* (Ru–O parted)", "outcome": "A pose that the learned potential had reached from the gas, with springs keeping the precursor whole, reacted as DFT relaxed it. No barrier before that pose was searched for.", "values": [{"quantity": "reaction energy with all the products on the surface, from the layer and the gas apart", "eV": {"r²SCAN+rVV10": -9.31, "optB88-vdW": -8.3, "rev-vdW-DF2": -7.83}, "agreement": "The slab's 3 methods with dispersion agree on the sign, and span 1.48 eV, or 16% of r²SCAN+rVV10's value."}], "states": [{"state": "the products on the surface", "energy_eV": -9.31, "height_of_its_Ru_above_the_undisturbed_layer's_highest_heavy_atom_Å": -1.3, "bonded_neighbours_Å": {"Ru188": "N158 1.99, O189 2.04, O192 2.05, O191 2.06, O190 2.07"}, "bader_charges_e": {"Ru188": 1.24}, "work_function_eV": 3.22, "dipole_e_Å": -0.69}]}], "not_searched": ["No further reaction was searched, since in the learned potential the precursor reacts freely with the face itself."], "rates": {"celsius": [150, 250, 350], "gas_pressure_Pa": 10, "log10_collisions_with_a_site_per_second": [4.3, 4.3, 4.2], "reactions": [{"equation": "RuO₄ → RuO₃* + O*", "vibrations": "from the clean face", "log10_reverse_rate_constant_per_second": {"r²SCAN+rVV10": [-10.0, -5.7, -2.8], "rev-vdW-DF2": [-8.8, -4.8, -2.0], "optB88-vdW": [-8.5, -4.5, -1.8], "spread": [1.5, 1.2, 1.0]}, "log10_chance_that_a_colliding_molecule_reacts_before_it_leaves": {"r²SCAN+rVV10": [0.0, 0.0, 0.0], "rev-vdW-DF2": [0.0, 0.0, 0.0], "optB88-vdW": [0.0, 0.0, 0.0], "spread": [0.0, 0.0, 0.0]}, "log10_rate_per_site_per_second_if_it_were_the_only_reaction": {"r²SCAN+rVV10": [4.3, 4.3, 4.2], "rev-vdW-DF2": [4.3, 4.3, 4.2], "optB88-vdW": [4.3, 4.3, 4.2], "spread": [0.0, 0.0, 0.0]}}, {"equation": "RuO₄ → its products* (Ru–O parted)", "note": "No barrier was found on the path to its product, so its rate is an upper limit.", "vibrations": "estimated", "log10_rate_per_site_per_second_if_it_were_the_only_reaction": {"r²SCAN+rVV10": [4.3, 4.3, 4.2], "rev-vdW-DF2": [4.3, 4.3, 4.2], "optB88-vdW": [4.3, 4.3, 4.2], "spread": [0.0, 0.0, 0.0]}}]}}, "run_times": ["annealing of the layer with the learned potential PET-MAD and D3(BJ), 2 runs (187 to 214 atoms): 453 to 1,342 s each on 16 vCPUs (AMD EPYC).", "search for the precursor's poses on the layer with the learned potential PET-MAD and D3(BJ), 2 runs (192 to 219 atoms): 809 to 1,167 s each on 16 vCPUs (AMD EPYC).", "search for the precursor's reaction in the layer with the learned potential PET-MAD and D3(BJ), 2 runs (192 to 219 atoms): 2,583 to 3,643 s each on 16 vCPUs (AMD EPYC, Intel Xeon).", "r²SCAN+rVV10 relaxation of a molecule in the DFT code, with the learned potential PET-MAD choosing the steps (5 atoms): 27 s on 8 vCPUs (AMD EPYC).", "r²SCAN+rVV10 single point of a molecule in the DFT code, with a search for lower electronic states (5 atoms): 35 s on 8 vCPUs (AMD EPYC).", "r²SCAN+rVV10 relaxation, with the learned potential PET-MAD choosing the steps, 12 runs (187 to 219 atoms): 151 to 2,819 s each on 16 vCPUs (AMD EPYC, Intel Xeon).", "r²SCAN+rVV10 single point, with a search for lower electronic states, 5 runs (187 to 219 atoms): 879 to 2,204 s each on 16 vCPUs (AMD EPYC, Intel Xeon).", "rev-vdW-DF2 single point, with a search for lower electronic states, 5 runs (187 to 214 atoms): 322 to 967 s each on 16 vCPUs (AMD EPYC, Intel Xeon).", "optB88-vdW single point, with a search for lower electronic states, 6 runs (187 to 219 atoms): 479 to 962 s each on 16 vCPUs (AMD EPYC, Intel Xeon).", "rev-vdW-DF2 single point of a molecule in the DFT code, with a search for lower electronic states (5 atoms): 14 s on 8 vCPUs (AMD EPYC).", "optB88-vdW single point of a molecule in the DFT code, with a search for lower electronic states (5 atoms): 13 s on 8 vCPUs (AMD EPYC).", "a run of the DFT code that needed more memory, 2 runs (192 to 219 atoms): 1,130 to 3,548 s each on 16 vCPUs (Intel Xeon).", "rev-vdW-DF2 single point, with a search for lower electronic states (219 atoms): 272 s on 32 vCPUs (AMD EPYC).", "r²SCAN+rVV10 single point, with a search for lower electronic states (192 atoms): 840 s on 32 vCPUs (AMD EPYC).", "r²SCAN+rVV10 search for a saddle in the DFT code, with the learned potential PET-MAD choosing the steps (192 atoms): 1,502 s on 16 vCPUs (AMD EPYC).", "anneals by molecular dynamics, and relaxations with a learned potential, and not DFT (192 atoms): 242 s on one shared H100."]}